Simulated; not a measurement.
{"material": "amorphous Ni₄₄Pt₃₁P₂₅", "nominal_atomic_percent": {"Ni": 44.0, "P": 25.0, "Pt": 31.0}, "how_its_cells_were_made": "The learned potential PET-MAD-S 1.6 cooled 6 melts of about 100 atoms (starting temperature 1600 to 1800 K) at 17 to 19 K/ps, with its pressure corrected to DFT's, to 45% of their starting temperature, and then to 300 K in a few ps. VASP, in r²SCAN at one k-point, without spin, then relaxed each glass's atoms and volume at 0 K. So fast a quench leaves more disorder than a real glass has, and the composition may really crystallise or unmix.", "cell": "Number 5 of 6. One cell's values scatter about the glass's.", "atoms_in_the_cell": {"Ni": 43, "P": 24, "Pt": 30}, "structure": {"method": "A learned potential's quench, relaxed in r²SCAN by VASP.", "cubic_cell_side_angstrom": 10.763, "positions_angstrom": {"Ni": [[3.74, 0.14, 9.07], [9.26, 5.24, 3.18], [10.71, 9.5, 8.02], [8.09, 8.45, 4.79], [2.24, 8.6, 8.87], [1.55, 1.77, 10.68], [4.61, 8.72, 7.43], [8.57, 7.36, 8.02], [1.88, 7.63, 6.61], [7.42, 5.16, 7.85], [10.33, 8.33, 5.82], [10.56, 7.88, 9.7], [2.0, 3.9, 9.39], [2.46, 3.46, 1.91], [2.46, 10.19, 0.53], [0.29, 3.91, 0.54], [6.37, 9.24, 1.17], [1.6, 6.27, 8.95], [1.52, 1.75, 8.2], [6.03, 7.1, 8.71], [5.98, 9.56, 5.43], [8.78, 3.27, 10.08], [8.24, 1.3, 8.44], [0.47, 3.51, 3.73], [4.87, 3.69, 8.2], [7.69, 4.66, 1.37], [2.21, 0.94, 2.64], [3.85, 1.56, 0.64], [8.81, 3.27, 6.87], [6.48, 4.29, 10.01], [2.34, 10.35, 7.07], [7.79, 7.48, 2.57], [6.79, 1.52, 2.54], [6.33, 3.39, 6.23], [3.67, 1.89, 6.99], [3.27, 8.46, 2.36], [6.13, 0.95, 7.2], [1.17, 7.89, 3.93], [5.41, 7.45, 3.71], [4.26, 6.53, 5.96], [4.7, 5.0, 4.01], [2.76, 4.95, 7.29], [10.37, 0.76, 9.49]], "P": [[9.76, 7.2, 3.95], [4.37, 4.24, 6.08], [7.05, 3.07, 8.23], [6.56, 5.74, 2.94], [4.39, 10.69, 6.4], [3.51, 2.36, 9.28], [3.56, 6.89, 8.04], [9.45, 10.3, 4.98], [2.01, 5.29, 0.32], [1.68, 1.48, 5.95], [4.79, 10.41, 0.26], [7.16, 2.63, 0.72], [8.84, 9.96, 9.22], [1.38, 9.55, 2.51], [0.02, 2.92, 9.36], [6.53, 9.28, 3.32], [0.65, 2.27, 1.94], [3.24, 6.84, 3.95], [6.66, 7.92, 6.79], [7.74, 6.12, 9.82], [0.04, 7.17, 7.67], [1.53, 10.55, 9.29], [4.09, 2.13, 2.88], [9.3, 3.53, 4.71]], "Pt": [[8.12, 9.84, 6.99], [8.08, 1.45, 5.14], [10.72, 0.18, 1.34], [8.22, 0.59, 0.32], [0.84, 5.71, 2.37], [1.03, 10.35, 4.77], [10.2, 8.23, 1.85], [4.25, 8.29, 10.48], [1.66, 5.58, 4.99], [4.08, 5.52, 9.82], [3.46, 9.05, 4.94], [9.19, 2.7, 2.15], [0.63, 3.5, 6.36], [9.58, 5.7, 5.8], [1.73, 7.59, 0.49], [10.21, 0.94, 6.76], [3.66, 5.91, 1.84], [5.33, 1.51, 4.79], [10.12, 4.95, 8.41], [5.83, 1.67, 9.74], [5.22, 3.63, 1.63], [8.28, 8.33, 10.68], [7.13, 3.72, 3.87], [9.61, 5.93, 0.34], [6.84, 6.06, 5.49], [8.5, 10.33, 2.85], [6.09, 6.56, 0.72], [4.71, 10.63, 2.62], [6.32, 9.72, 9.23], [2.89, 3.03, 4.63]]}}, "density": {"method": "The volume that VASP's r²SCAN gave after the learned potential's quench.", "known_error": "Against 31 measured amorphous metals it was 3% high on average, and its root-mean-square error in a change was 9%.", "g_per_cm3": 12.1}, "resistivity": {"method": "Calculated by the Kubo–Greenwood formula, in r²SCAN without spin, by our plane-wave PAW DFT code, at 500 eV on a shifted 3×3×3 mesh. The formula's delta function is broadened to a half-width of 0.1 eV at 1/e of its height. The conductivity is averaged over the axes. The structure is VASP's relaxed one, with no thermal motion, so the temperature enters only by the Fermi function. Spin–orbit coupling, localisation beyond the cell, and a real sample's impurities, voids and surfaces are left out.", "known_error": "It narrowly missed our bar on 93 measured amorphous metals with under 40% of Mn, Fe and Co. It was about 10% low on average, and the root-mean-square error of the logarithm was 26% (32% among films), against 53% for one constant. By a split made afterwards, the 71 that are based on transition metals give 21% against 28%, with 83% of clearly different pairs in the right order, where our bar is 85%. All ten that measure over 300 µΩ cm came out at 0.4 to 0.7 of that. Only one of the 93 held nitrogen, and none was a boride or phosphide of an early transition metal.", "at_300_k_microohm_cm": 141.0, "at_other_broadenings_microohm_cm": {"0.05 eV": 146.0, "0.2 eV": 144.0, "0.4 eV": 149.0}, "notes_on_the_results": {"cautions": ["Among the checked alloys that were calculated at 100 to 200 µΩ cm, one constant did as well as this method (22%), so a small difference from another such alloy may not be real."]}}, "density_of_states": {"method": "Our sums over the same levels, in r²SCAN without spin, by our plane-wave PAW DFT code, each broadened by exp(−x²/s²) with s = 0.15 eV, and counting both spins.", "known_error": "It wasn't checked against measurements. A measured Sommerfeld coefficient is larger than the bare one, by the electrons' coupling to vibrations and spins.", "at_the_fermi_level_per_ev_and_atom": 0.54}, "run_times": ["r²SCAN ground state and Kubo–Greenwood sums in our DFT code (97 atoms): 230 s on 16 vCPUs (AMD EPYC)."]}